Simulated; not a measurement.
{"formula": "Ca2BiSbO6", "space_group": "R3", "property": "Bader charges", "method": {"name": "r²SCAN, with Bader's analysis of the density", "program": "our DFT code", "known_error": "In our tests on over 100 crystals, our DFT code's and VASP's mean charges of an element differed by 0.01 e in the median, and by about 0.3 e at most, in perchlorates, where our DFT code's match a calculation with all the electrons."}, "notes": ["A Bader charge is not an oxidation state: in a salt it's usually smaller, and in an alloy it also counts how the atoms share the space.", "Our own script averages the atoms' charges, and gives any maximum of the density on a bond between two like atoms of a non-metal or metalloid to those atoms.", "The values leave out spin–orbit coupling.", "The remaining notes are on the crystal's structure and ground state.", "With spin–orbit coupling a gap in r²SCAN is usually too narrow, so it needn't be nearer the real one than the gap without."], "values": {"mean_charges_e": {"Ca": 1.6, "Bi": 1.94, "Sb": 3.0, "O": -1.36}, "mean_basin_volumes_Å3": {"Ca": 12.2, "Bi": 18.2, "Sb": 9.4, "O": 15.0}}, "structure": {"cell": {"a": 5.733, "c": 14.983}, "sites": [["Ca", "3a", 0, 0, 0], ["Ca", "3a", 0, 0, 0.4904], ["Bi", "3a", 0, 0, 0.2196], ["Sb", "3a", 0, 0, 0.7064], ["O", "9b", 0.0155, 0.3912, 0.4386], ["O", "9b", 0.0721, 0.6899, 0.2853]], "relaxed_in": "r²SCAN", "starting_structure": "a calculated one from the Alexandria database"}, "ground_state": {"method": "r²SCAN", "program": "our DFT code", "energy_above_hull_meV_per_atom": 43, "magnetic_order": "none"}, "notes_on_the_results": {"notes": ["The remaining notes are on the crystal's structure and ground state.", "Without spin–orbit coupling, a wide gap in r²SCAN of an oxide of Bi is typically within about 10% of the measured edge of absorption."]}, "run_times": {"this_property": ["Our DFT code, r²SCAN single point with Bader charges (10 atoms, 320 k-points): 19 s on 4 vCPUs (AMD EPYC)."]}}